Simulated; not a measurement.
{"formula": "In2TeO6", "space_group": "P321", "property": "point defect", "of": {"defect": "interstitial H"}, "method": {"name": "r²SCAN supercell at one k-point, searched from several starting structures in PBEsol, corrected for its size, and set against HSE06's band edges", "program": "VASP 6.6.1, with our DFT code for the band edges and the permittivity, and pydefect 0.10.1 for the correction", "known_error": "Hydrogen's levels were 0.07 eV from measured ones on average in eight semiconductors, though in wide gaps it came out deep where a shallow state is also seen; formation energies were 0.5 eV off for Schottky and Frenkel pairs, nearly all in halides, and a like calculation of neutral oxygen vacancies was 0.8 eV off."}, "notes": ["Charges from +1 to −1 were calculated, in a supercell of 81 atoms whose images lie 10.2 Å apart. There, at one mean-value k-point, away from Γ, VASP relaxed ten defect structures with PBEsol, and then, with r²SCAN, the best at each charge that the defect held. A relaxation stops, often at its first step in the second functional, once it is predicted to gain under 4 meV more in the first or 8 meV in the second, and that gain is counted. One that runs out of steps may have up to 50 meV left. The size correction (after Kumagai and Oba) uses a static permittivity of 11.3 to 11.7 by axis.", "Only its likeliest places were calculated, so a lower one may have been missed. Only the nearest neighbours are listed, so longer bonds may be left out. HSE06 often makes so wide a gap too narrow, by a few tenths of an eV or, in the widest, by over 2 eV, so levels may lie further from one edge or both than is given, and one just inside the true gap may be missed. The edges' error also passes into the formation energies of charged states, and of those with a shallow or localised carrier.", "The remaining notes are on the crystal's structure and ground state.", "The gap of an oxide of Zn, Cd, In or tetravalent Sn in r²SCAN is often half the real one."], "values": {"host_band_gap_eV": 3.09, "stable_charges": [1, 0], "transition_levels": [{"charges": "+1/0", "above_valence_band_eV": 3.06, "below_conduction_band_eV": 0.02, "kind": "shallow donor"}], "formation_energy_with_fermi_level_at_valence_band_top_eV": {"+1": -2.34, "0": 0.72}, "formation_energy_with_fermi_level_in_mid_gap_eV": -0.8, "growth_for_these_energies": {"favours_the_defect": "most", "chemical_potentials_from_elements_at_0_K_eV": {"H": -0.87}, "in_equilibrium_with": ["solid InO(OH) from the Materials Project", "solid In(OH)₃ from the Materials Project", "solid In₂(TeO₃)₃ from the Materials Project"]}}, "structure": {"cell": {"a": 8.923, "c": 4.845}, "sites": [["In", "3e", 0.3698, 0, 0], ["In", "3f", 0.7065, 0, 0.5], ["Te", "1a", 0, 0, 0], ["Te", "2d", "1/3", "2/3", 0.4913], ["O", "6g", 0.0864, 0.2059, 0.2194], ["O", "6g", 0.1285, 0.5887, 0.2677], ["O", "6g", 0.2206, 0.46, 0.7148]], "relaxed_in": "r²SCAN", "starting_structure": "a calculated one from the Materials Project"}, "ground_state": {"method": "r²SCAN", "program": "our DFT code", "energy_above_hull_meV_per_atom": 0, "magnetic_order": "none"}, "notes_on_the_results": {"notes": ["Aligned by the mean electrostatic potential, HSE06's valence-band top lies 0.82 eV below r²SCAN's, and its conduction-band bottom 0.24 eV above r²SCAN's, whose gap is 2.03 eV with the supercell's settings. These values leave out spin–orbit coupling, which hardly changes the ground state's gap. Unless it is said below, a deep level stays put while those edges move, so its depth changes by that edge's shift.", "The level (+1/0) is shallow: no deeper state of its electron was found by a search that began in PBEsol, and a hydrogen-like model with a calculated band mass of 0.24 free-electron masses binds it by roughly 0.025 eV.", "At a charge of +1, it has 1 O at 1.03 Å.", "From H₂ gas at 1000 K and 1 bar, whatever else that would form, H⁺ costs −2.50 eV with the Fermi level at the valence-band top.", "H₂ and O₂ are taken as no richer than at 1000 K and 1 bar, and all else is at 0 K. Steam and hydrogen's other gaseous compounds are counted only as solids at 0 K, so in a crystal that hydrogen reduces easily the true formation energy is higher. With the Fermi level less than 2.34 eV above the valence-band top its energy is below zero, so it would form until it had pushed the Fermi level back.", "The remaining notes are on the crystal's structure and ground state.", "An estimate puts this formula's other structure higher. It rests on a stored DFT result in our DFT code's r²SCAN+rVV10, shifted by a fit to the scale of our DFT code's r²SCAN. Only the shift depends on a structure that a learned potential relaxed."]}, "run_times": {"this_property": ["Our DFT code, r²SCAN single point (27 atoms, 36 k-points): 20 s on 4 vCPUs (Intel Xeon 6975P-C).", "Our DFT code, HSE06 single point with band energies (27 atoms, 36 k-points, bands at 1 k-point): 66 s on 16 vCPUs (AMD EPYC).", "Our DFT code, r²SCAN single point with band energies (27 atoms, 72 k-points, bands at 4 k-points): 27 s on 4 vCPUs (Intel Xeon 6975P-C).", "Our DFT code, r²SCAN DFPT Γ-point phonons, permittivity and Born charges with their ground state (27 atoms, 45 k-points, further k-points of its own for the field's response): 2.2 min on 16 vCPUs (AMD EPYC).", "pydefect, finite-size charge corrections, 13 runs: 2 to 4 s each on 4 vCPUs, summing to 34 s.", "Its runs, timed or not, include those on the perfect crystal, and any on an element, but not those behind its hull of competing phases."]}}